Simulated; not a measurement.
{"formula": "YScFe2Ge2C", "space_group": "Cm", "property": "relaxed structure and formation energy", "method": {"name": "r²SCAN", "program": "dft", "known_error": "On magnetic metals in our tests, it missed measured formation enthalpies by 0.08 eV per atom and volumes by 2% on average. Its competing phases and elements may have used any of our builds. Put on one zero, their energies agreed within 0.13 meV per atom in nine of ten, but about one magnetic run in fifty ended in another state."}, "notes": ["A learned potential took the relaxation's first steps, and DFT finished it. No distortion of lower symmetry was looked for, except any that an order of spins or orbitals brings, so the crystal may be unstable against one.", "The hull is built from a list of measured and predicted phases of these elements, in the same method. Most of those were relaxed by a learned potential and then loosely by DFT, which in a few left the potential's cell as it was.", "In our tests the cohesive energies of 22 transition metals missed by 0.4 eV per atom on average, and a compound carries its elements' errors in proportion.", "The states at the Fermi level are averaged over about 0.1 eV.", "A label such as Fe1 counts that element's sites, in the structure's order.", "Our list of phases has no other structure of this formula, so none was compared.", "r²SCAN puts the magnetic metals Cr, Fe and Co too low in energy beside many of their compounds, so one that has been made can seem unstable, most of all where that element is among its competing phases. In our tests, the formation energies of CoSb, Co₂P, Zr₂Co, HfCo₂, FeGe, FeSi and Cr₃Si lay about 0.1 to 0.2 eV per atom above measured ones, but those of Pt's alloys with Cr or Fe (CrPt₃, FePt, FePt₃ and Fe₃Pt) lay about as far below.", "A non-collinear magnetic order, of which none was calculated, may be lower.", "r²SCAN can give a metal moments that are too large, or that the real one lacks, and can choose the wrong order."], "values": {"formation_energy_eV_per_atom": -0.541, "energy_above_hull_meV_per_atom": 16, "cohesive_energy_eV_per_atom": 5.23, "band_gap_eV": 0.0, "states_at_fermi_level_per_eV_per_atom": 0.36, "unenhanced_sommerfeld_coefficient_mJ_per_K2_per_mol_of_atoms": 0.84, "density_g_per_cm3": 6.08, "volume_Å3_per_atom": 15.7, "magnetic_order": "antiferromagnetic", "kind_of_order_is_decided_in_this_method": true, "net_moment_μB_per_formula_unit": 0.0, "dimensions_of_bonding": 3, "is_polar": true, "nearest_neighbours_Å": {"Fe–C": 1.86, "Fe–Ge": 2.4, "Sc–C": 2.41, "Y–C": 2.54}, "neighbours": {"Y": "2 C at 2.54 Å (94° apart), 5 Ge (1 at 2.89, 2 at 2.94 and 2 at 3.05 Å), 5 Fe (2 at 3.06, 2 at 3.15 and 1 at 3.23 Å) and 1 Sc at 3.28 Å", "Sc": "2 C at 2.41 Å (101° apart), 5 Ge (1 at 2.89, 2 at 2.92 and 2 at 3.05 Å), 5 Fe (2 at 3.03, 2 at 3.14 and 1 at 3.22 Å) and 1 Y at 3.28 Å", "Fe1": "1 C at 1.86 Å, 3 Ge (2 at 2.45 and 1 at 2.49 Å), 2 Fe at 2.63 Å, 2 Sc at 3.03 Å and 3 Y (2 at 3.15 and 1 at 3.23 Å)", "Fe2": "1 C at 1.86 Å, 3 Ge (2 at 2.40 and 1 at 2.56 Å), 2 Fe at 2.63 Å, 2 Y at 3.06 Å and 3 Sc (2 at 3.14 and 1 at 3.22 Å)", "Ge1": "3 Fe (2 at 2.40 and 1 at 2.49 Å), 1 Ge at 2.57 Å, 3 Sc (1 at 2.89 and 2 at 3.05 Å) and 2 Y at 2.94 Å", "Ge2": "3 Fe (2 at 2.45 and 1 at 2.56 Å), 1 Ge at 2.57 Å, 3 Y (1 at 2.89 and 2 at 3.05 Å) and 2 Sc at 2.92 Å", "C": "2 Fe at 1.86 Å (175° apart), 2 Sc at 2.41 Å and 2 Y at 2.54 Å [CFe₂Sc₂Y₂ octahedron, angles 83 to 101°]"}, "shortest_distances_of_other_pairs_Å": {"Y–Y": 3.71, "Sc–Sc": 3.71}, "lowest_mixture_of_other_formulas": [{"formula": "Sc2Fe2Ge2C", "space_group": "C2/m", "share_of_atoms": 0.5, "formation_energy_eV_per_atom": -0.529, "structure_is_from": "our own calculations"}, {"formula": "Y2Fe2Ge2C", "space_group": "C2/m", "share_of_atoms": 0.5, "formation_energy_eV_per_atom": -0.584, "structure_is_from": "OQMD"}], "energy_above_that_mixture_meV_per_atom": 16}, "structure": {"cell": {"a": 10.557, "b": 3.711, "c": 6.878, "beta": 125.32}, "sites": [["Y", "2a", 0, 0, 0], ["Sc", "2a", 0.1246, 0, 0.5612], ["Fe", "2a", 0.3642, 0, 0.209], ["Fe", "2a", 0.7637, 0, 0.3609], ["Ge", "2a", 0.4154, 0, 0.6101], ["Ge", "2a", 0.7069, 0, 0.9455], ["C", "2a", 0.5672, 0, 0.2982]], "relaxed_in": "r²SCAN", "before_relaxation": {"source": "a calculated one from the Open Quantum Materials Database", "space_group": "Cm", "cell": {"a": 10.51, "b": 3.901, "c": 6.669, "beta": 128.12}, "sites": [["Y", "2a", 0, 0, 0], ["Sc", "2a", 0.1136, 0, 0.5709], ["Fe", "2a", 0.3626, 0, 0.2003], ["Fe", "2a", 0.7575, 0, 0.3822], ["Ge", "2a", 0.3983, 0, 0.5847], ["Ge", "2a", 0.7176, 0, 0.988], ["C", "2a", 0.5628, 0, 0.3023]]}}, "notes_on_the_results": {"notes": ["The formation energy is relative to hcp Y (ferromagnetic in r²SCAN, unlike the real metal; the moments lower that metal by about 40 meV per Y atom), hcp Sc (ferromagnetic in r²SCAN, unlike the real metal; the moments lower that metal by about 40 meV per Sc atom), ferromagnetic bcc Fe, diamond Ge and graphite."]}, "run_times": {"relaxation_and_ground_state": ["The learned potential PET-OMat, first guess at the structure, which DFT may not use (7 atoms): 9 s on 4 vCPUs (Intel Xeon).", "r²SCAN single point, 2 runs (7 atoms, spin-polarised): 2.3 min (96 k-points) and 6.4 min (360 k-points, light settings) on 4 vCPUs (AMD EPYC).", "r²SCAN relaxation, 9 runs: from 15 s (7 atoms, 360 k-points, 6 steps) to 2.8 min (14 atoms, 225 k-points, spin-polarised, 12 steps) on 16 vCPUs (AMD EPYC), summing to 9.5 min.", "r²SCAN single point, 9 runs (7 atoms, light settings): from 17 s (384 k-points) to 34 s (300 k-points, spin-polarised) on 4 vCPUs (AMD EPYC), summing to 3.6 min.", "r²SCAN single point, 27 runs: from 13 s (14 atoms, 180 k-points, spin-polarised, light settings) to 3.4 min (28 atoms, 216 k-points, spin-polarised) on 16 vCPUs (AMD EPYC), summing to 16 min.", "r²SCAN relaxation, with its SCF unconverged (7 atoms, 360 k-points, spin-polarised): 2.0 min on 16 vCPUs (AMD EPYC).", "r²SCAN relaxation (7 atoms, 360 k-points, spin-polarised, 13 steps): 12 min on 16 vCPUs (AMD EPYC).", "r²SCAN single point with band energies (14 atoms, 432 k-points, bands at 264 k-points, spin-polarised): 70 s on 16 vCPUs (AMD EPYC).", "Together these used 12 vCPU-hours."]}}